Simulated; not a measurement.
{"subject": "Diffusion of one Mo adatom on W(110) with Ni in a quarter of its top layer", "series": ["Adatoms on W(110) with Ni in a quarter of its top layer, in which the adatom changes", "Mo adatoms on W(110), with a solute in a quarter of its top layer, in which the solute changes"], "substrate": "The cell has Ni₄W₆₀ and one adatom, in 10.95 × 10.95 Å at 109°, and is 22.2 Å high. It was cut from the bcc crystal (a = 3.162 Å in r²SCAN+rVV10), with close-packed rows along x, and its lowest 32 atoms are held. The added element's arrangement is a chosen model, p(2×2), and wasn't compared with others, such as mixed, clustered or misfitted ones. The clean slab was relaxed in each semilocal method, also from one random shake, which found nothing lower by over 0.02 eV. No other reconstruction was tried, whatever the real face does.", "method": {"r²SCAN+rVV10": "Plane-wave PAW in the DFT code, with a cutoff of 510 eV (the middle of a smooth one), 3 × 3 k-points centred on Γ, Gaussian smearing of 0.15 eV extrapolated to zero, and a dipole correction. Sites and saddles were run without spin, unless a test of each found a lower magnetic state. Each site and saddle is converged to 0.03 eV/Å on DFT's own forces, and each saddle's DFT curvature along its path is negative or nearly zero, unless a doubt says otherwise. Forces had an SCF tolerance of 1e-6 eV an atom, which is looser than the default. Each energy had the default, and the program's search for lower electronic states.", "PBEsol": "Converged in the same way at its own lattice constant (-0.2%), with a cutoff of 420 eV. Its points began at r²SCAN+rVV10's, and it had no search of its own for other sites or paths.", "RPBE": "Converged in the same way at its own lattice constant (+1.1%), with a cutoff of 420 eV. Its points began at r²SCAN+rVV10's, and it had no search of its own for other sites or paths.", "search": "The learned potential PET-OMat-S v1.0.0, corrected to this case's 25 r²SCAN+rVV10 points, proposed the structures. From 14 unlike places it found 2 sites and traced 5 paths between sites, and 2 exchanges with one surface atom, of which DFT followed the lowest if it came within about 0.6 eV of the hops. Every energy here is DFT's, but which sites a saddle joins, and the stability of each point in other directions, rest on that corrected potential.", "left_out": "The energies have no zero-point or thermal part, and no spin–orbit coupling. The cell is neutral, and the surface has no defects but those named."}, "known_errors": ["No measurement on a strained, capped, alloyed or partly covered metal was compared. Against 87 measured barriers on flat faces, mostly of metals, r²SCAN+rVV10's median error is 26% (0.08 eV), more often too high than too low, which misses our mark of 20%. Between cases that share an adatom or a substrate and differ by over 0.1 eV, it has the right order in 169 of 186 pairs, with a mean error of 47% of the mean difference. The measurements have errors too, and those of different laboratories sometimes differ severalfold. On the 67 that all three have, the median errors are 25% in r²SCAN+rVV10, 26% in PBEsol and 19% in RPBE.", "Against 26 measured adsorption energies of metal atoms, nearly all on metals, r²SCAN+rVV10's median error is 26% (0.53 eV; always guessing the measured median gives 15%), and it binds too strongly in 21. That misses our mark of 10%.", "A harder search from other starts, begun on another potential, was made for 24 random cases of this sort. It changed none of 31 barriers by over 0.03 eV, and 2 more had a value in only one of the searches. Rearranged structures are only met by chance, and it met one over 0.1 eV below the usual search's lowest in 1 of those cases. In one its lowest site was 1.6 eV (20%) higher.", "In 15 random cases on flat metals, two more layers with a finer k-mesh and more vacuum changed barriers by a mean of 0.01 eV (2% of their mean size) and at most 0.03 eV, and adsorption energies by a mean of 0.04 eV (1% or less of their mean size) and at most 0.14 eV. In 1 case the larger cell gave no barrier. In one more the two cells' lowest sites were unlike structures, 2.8 eV apart.", "In 11 random cases on flat metals, a wider cell changed barriers by a mean of 0.01 eV (3% of their mean size) and at most 0.07 eV, and adsorption energies by a mean of 0.04 eV (1% of their mean size) and at most 0.11 eV. In one more the two cells' lowest sites were unlike structures, 1.1 eV apart."], "meanings": "An adsorption energy is from the clean slab and the free atom, and is negative where the atom binds. A barrier for hopping is the highest saddle on the lowest route that was found from the adatom's lowest site to a copy of it, less that site's energy. A structure counts as rearranged, and not as a site, if an atom of the slab has left its place, or if the adatom lies over 2 Å below where it would touch the slab from above (by covalent radii). In an exchange the adatom takes a surface atom's place, and that atom becomes the adatom. Its barrier also counts from the lowest site.", "energies_eV": {"barrier for hopping, in the easiest direction": {"r²SCAN+rVV10": 1.276, "PBEsol": 1.27, "RPBE": 1.083}, "barrier for exchange with a surface atom": {"r²SCAN+rVV10": 1.588, "PBEsol": 1.424, "RPBE": 1.328}, "adsorption energy": {"r²SCAN+rVV10": -5.412, "PBEsol": -6.418, "RPBE": -5.102}, "energy after an exchange, from the adatom's lowest site": {"r²SCAN+rVV10": -1.002}}, "agreement_between_methods": ["The barrier for hopping spans 0.193 eV among these 3 methods, or 16% of their mean size.", "The adsorption energy spans 1.316 eV among these 3 methods, or 23% of their mean size.", "Of the easiest hop and exchange, the easiest hop is lower in r²SCAN+rVV10, PBEsol and RPBE.", "They agree on the sign of each energy that more than one of them gives."], "rates_per_second": {"about": "At 25, 100, 250 and 400 °C, for crossing one copy of that saddle from the site that its barrier counts from, by transition-state theory with no tunnelling or recrossing. Every method takes r²SCAN+rVV10's prefactors, which treat the adatom alone, on a held slab, as a quantum harmonic oscillator. The prefactors haven't been checked against measurements, and an error of 0.1 eV in a barrier changes a rate 49-fold at 25 °C and 5.6-fold at 400 °C.", "hopping, in the easiest direction": {"prefactor": "3.4e12, 3.3e12, 3.3e12, 3.3e12 (from vibrations of 3.5, 4.6 and 6.5 THz at the site, and 4.2 and 7.5 THz across the saddle)", "r²SCAN+rVV10": "9.0e-10, 2.0e-5, 1.7e0, 9.4e2", "PBEsol": "1.1e-9, 2.4e-5, 1.9e0, 1.0e3", "RPBE": "1.7e-6, 7.9e-3, 1.2e2, 2.6e4", "fastest_over_slowest": "1.8e3, 4.0e2, 72, 28"}, "exchange with a surface atom": {"prefactor": "3.4e12, 3.3e12, 3.3e12, 3.3e12 (assumed to be that for hopping in the easiest direction, so these rates may be tenfold off or more)", "r²SCAN+rVV10": "4.8e-15, 1.2e-9, 1.7e-3, 4.3e0", "PBEsol": "2.8e-12, 2.0e-7, 6.4e-2, 7.3e1", "RPBE": "1.2e-10, 3.9e-6, 5.4e-1, 3.8e2", "fastest_over_slowest": "2.5e4, 3.2e3, 3.2e2, 88"}}, "routes_in_r²SCAN+rVV10": {"barrier for hopping, in the easiest direction": "Routes of this height span the whole plane. On the corrected potential one of them has 2 moves, of 3.0 and 2.5 Å, and advances by (1.8, -5.2) Å.", "barrier for exchange with a surface atom": "On the corrected potential the Ni atom that is pushed out ends 3.1 Å from where the adatom was."}, "sites_and_saddles_in_r²SCAN+rVV10": {"lowest site": {"place": "a long bridge (the lattice's own site)", "nearest_neighbours_A": "1 Ni at 2.34, 1 W at 2.47, 2 W at 2.58", "height_over_the_clean_slab's_outermost_atom_A": 1.53, "most_displaced_atom_of_the_slab": "Ni, by 0.32 Å", "adatom's_Bader_charge_e": 0.0, "adatom's_Hirshfeld_moment_muB": 0.0, "change_in_the_work_function_eV": -0.37, "atoms_around_the_adatom_A": "Mo 0.00 0.00 0.00; Ni -1.00 -1.41 -1.58; W 1.13 1.60 -1.51; W -1.67 1.33 -1.46; W 1.81 -1.13 -1.46; W 0.09 0.13 -3.60; W -3.55 -1.17 -1.53; W 0.08 -3.74 -1.53"}, "saddle of the hop": {"energy_over_the_lowest_site_eV": 1.276, "place": "a short bridge", "nearest_neighbours_A": "1 W at 2.31, 1 W at 2.40", "height_over_the_clean_slab's_outermost_atom_A": 1.86, "most_displaced_atom_of_the_slab": "W, by 0.13 Å", "adatom's_Bader_charge_e": -0.02, "adatom's_Hirshfeld_moment_muB": 0.0, "change_in_the_work_function_eV": -0.4, "adatom's_rough_share_of_the_motion_along_the_path": 0.92, "atoms_around_the_adatom_A": "Mo 0.00 0.00 0.00; W 1.40 -0.06 -1.83; W -1.50 -0.13 -1.88; Ni 0.42 2.44 -1.94; W -0.43 -2.60 -1.77; W -2.31 2.46 -1.83; Ni 2.23 -2.72 -2.01"}, "saddle of the exchange": {"energy_over_the_lowest_site_eV": 1.588, "nearest_neighbours_A": "1 Ni at 2.33, 1 W at 2.48, 2 W at 2.53", "height_over_the_clean_slab's_outermost_atom_A": 1.12, "most_displaced_atom_of_the_slab": "Ni, by 1.66 Å, with its neighbours 1 Mo at 2.33, 1 W at 2.43, 2 W at 2.48 Å", "adatom's_Bader_charge_e": -0.02, "adatom's_Hirshfeld_moment_muB": 0.0, "change_in_the_work_function_eV": -0.04, "adatom's_rough_share_of_the_motion_along_the_path": 0.33, "atoms_around_the_adatom_A": "Mo 0.00 0.00 0.00; Ni 1.35 1.90 -0.07; W -1.28 -1.80 -1.13; W -2.06 0.96 -1.11; W 1.59 -1.62 -1.11; W -0.23 -0.33 -3.18; W -0.19 3.54 -1.12; W 3.41 1.00 -1.12; W 2.48 -0.29 -3.23; W -1.10 2.24 -3.23"}, "end of the exchange": {"energy_over_the_lowest_site_eV": -1.002, "nearest_neighbours_A": "1 Ni at 2.40, 2 W at 2.68, 3 W at 2.71, 1 W at 2.76, 2 W at 3.12, 1 W at 3.14", "height_over_the_clean_slab's_outermost_atom_A": 0.11, "most_displaced_atom_of_the_slab": "Ni, by 2.53 Å, with its neighbours 1 W at 2.38, 1 Mo at 2.40, 1 W at 2.72, 1 W at 2.73 Å", "place": "in the place of the atom that it pushed out", "adatom's_Bader_charge_e": 0.14, "adatom's_Hirshfeld_moment_muB": 0.0, "change_in_the_work_function_eV": -0.1, "atoms_around_the_adatom_A": "Mo 0.00 0.00 0.00; Ni 1.01 1.43 1.65; W -2.68 0.02 -0.08; W 0.91 -2.52 -0.08; W -0.88 -1.25 -2.23; W -0.80 2.58 -0.02; W 2.71 0.10 -0.02; W 0.96 1.36 -2.20; W 1.85 -1.21 -2.20; W -1.76 1.34 -2.21; W -1.81 -2.57 -0.10; W 1.95 2.76 -0.08"}, "other site 1": {"energy_over_the_lowest_site_eV": 0.335, "place": "a long bridge (the lattice's own site)", "nearest_neighbours_A": "2 W at 2.37", "height_over_the_clean_slab's_outermost_atom_A": 1.82, "most_displaced_atom_of_the_slab": "Ni, by 0.10 Å", "adatom's_Bader_charge_e": -0.03, "adatom's_Hirshfeld_moment_muB": 0.0, "change_in_the_work_function_eV": -0.42, "atoms_around_the_adatom_A": "Mo 0.00 0.00 0.00; W -1.01 -1.20 -1.78; W 0.79 1.36 -1.78; Ni 1.68 -1.19 -1.86; W -1.95 1.38 -1.75; W -0.10 0.07 -3.95; W 3.53 1.36 -1.80; W -0.11 -3.78 -1.80"}}, "clean_surface": {"work_function_eV": {"r²SCAN+rVV10": 4.77, "PBEsol": 4.73, "RPBE": 4.49}, "top_layer's_d_band_centre_from_the_Fermi_level_eV": {"r²SCAN+rVV10": {"Ni": -1.64, "W": -0.04}}}, "free_atom": {"moment_muB": {"r²SCAN+rVV10": 6.0, "PBEsol": 6.0, "RPBE": 6.0}}, "run_times": ["r²SCAN+rVV10 relaxation of a bulk metal in the DFT code (1 atoms): 9 s on 8 vCPUs (AMD EPYC).", "r²SCAN+rVV10 relaxation of a clean slab (64 atoms): 686 s on 16 vCPUs (AMD EPYC).", "search for sites and paths on the learned potential PET-OMat-S v1.0.0 (65 atoms): 174 s on 8 vCPUs (AMD EPYC).", "r²SCAN+rVV10 single points that steer the search in the DFT code, 6 runs (65 atoms): 191 to 669 s each on 16 vCPUs (AMD EPYC, AMD EPYC 9755, AMD EPYC 9R45, Intel Xeon).", "search for sites and paths on the learned potential PET-OMat-S v1.0.0, corrected to the DFT points so far, 2 runs (65 atoms): 199 to 259 s each on 8 vCPUs (AMD EPYC).", "r²SCAN+rVV10 points that settle a minimum, and its search for lower states, in the DFT code, 3 runs (65 atoms): 578 to 2,880 s each on 16 vCPUs (AMD EPYC, Intel Xeon, Intel Xeon 6975P-C).", "r²SCAN+rVV10 points that settle a saddle, and its search for lower states, in the DFT code, 2 runs (65 atoms): 716 to 1,213 s each on 16 vCPUs (AMD EPYC, Intel Xeon 6975P-C).", "r²SCAN+rVV10 single point of a clean slab, with the search for lower states, in the DFT code (64 atoms): 1,174 s on 16 vCPUs (Intel Xeon).", "r²SCAN+rVV10 states of a free atom in the DFT code (1 atoms): 32 s on 8 vCPUs (AMD EPYC).", "r²SCAN+rVV10 single points for the adatom's vibrations in the DFT code, 2 runs (65 atoms): 293 to 396 s each on 16 vCPUs (AMD EPYC, Intel Xeon).", "PBEsol relaxation of a bulk metal in the DFT code (1 atoms): 8 s on 8 vCPUs (AMD EPYC).", "PBEsol relaxation of a clean slab, 2 runs (64 atoms): 39 to 462 s each on 16 vCPUs (AMD EPYC, AMD EPYC 9755).", "PBEsol single point of a clean slab, with the search for lower states, in the DFT code (64 atoms): 323 s on 16 vCPUs (Intel Xeon 6975P-C).", "PBEsol states of a free atom in the DFT code (1 atoms): 10 s on 8 vCPUs (AMD EPYC).", "PBEsol points that settle a minimum, and its search for lower states, in the DFT code (65 atoms): 196 s on 16 vCPUs (AMD EPYC).", "PBEsol points that settle a saddle, and its search for lower states, in the DFT code, 2 runs (65 atoms): 257 to 360 s each on 16 vCPUs (AMD EPYC).", "RPBE relaxation of a bulk metal in the DFT code (1 atoms): 7 s on 8 vCPUs (AMD EPYC).", "RPBE relaxation of a clean slab, 2 runs (64 atoms): 30 to 217 s each on 16 vCPUs (AMD EPYC 9R45, Intel Xeon).", "RPBE single point of a clean slab, with the search for lower states, in the DFT code (64 atoms): 786 s on 16 vCPUs (Intel Xeon).", "RPBE states of a free atom in the DFT code (1 atoms): 9 s on 8 vCPUs (AMD EPYC).", "RPBE points that settle a minimum, and its search for lower states, in the DFT code (65 atoms): 341 s on 16 vCPUs (Intel Xeon 6975P-C).", "RPBE points that settle a saddle, and its search for lower states, in the DFT code, 2 runs (65 atoms): 431 to 640 s each on 16 vCPUs (Intel Xeon)."]}